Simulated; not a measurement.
{"formula": "AlVW2O8", "space_group": "P2/c", "property": "phonon spectrum", "method": {"name": "harmonic phonons by finite displacements in r²SCAN+U", "program": "The DFT code for the forces and phonopy 4.13 for the interpolation, with our own scripts for the force constants and sums", "known_error": "In our tests of r²SCAN on magnetic insulators, mostly with a U, the highest optical frequency at Γ, without any longitudinal shift, was typically 1% from the measured one and at worst 35% (17 crystals), and the entropy, which lacks the spins' part, up to 22% too low (4)."}, "notes": ["The force constants are from frozen waves at 8 distinct wavevectors, on a superlattice that is at least 10 Å across.", "The LO–TO splitting is from Born charges and ε∞ found by perturbation theory with PBEsol+U, on the crystal as relaxed in PBEsol+U, with a U of 2.4 eV on V and 6.2 eV on W, so the longitudinal modes and the highest frequency are less sure than the rest.", "The optical frequencies at Γ are without the shift of the longitudinal modes.", "The sums over the modes are given whether or not the crystal survives to each temperature, and leave out anharmonicity, thermal expansion and the spins' part.", "An instability between the calculated wavevectors could be missed, as could a weak one to a uniform strain.", "The Debye temperature is that of a Debye spectrum with the same mean frequency, and can lie far from the usual one, which rests on the sound waves.", "The dispersion's lines are in the reciprocal axes of the conventional cell, and run from Γ up to the wave that doubles the primitive cell. A point with * is interpolated, which is least sure for the lowest branches, and can make a real mode imaginary. At ζ = 0 the longitudinal modes have their shift for that direction.", "Wavevectors q are in the reciprocal axes of the conventional cell.", "The values leave out spin–orbit coupling.", "The remaining notes are on the crystal's structure and ground state.", "The gap in r²SCAN+U may be too narrow, but a U on Mo or W can also open a gap in a crystal that is really a metal.", "The magnetic orders were compared without spin–orbit coupling, which is strong on W, and can change which is lowest.", "r²SCAN+U can choose the wrong magnetic order, or give one to a crystal that really has none."], "caution": "The crystal's structure or ground state is in some doubt; see the notes after the results.", "structure": {"cell": {"a": 5.037, "b": 5.452, "c": 10.363, "beta": 118.65}, "sites": [["Al", "2e", 0, 0.1558, 0.25], ["V", "2f", 0.5, 0.8564, 0.25], ["W", "4g", 0.2582, 0.3354, 0.002], ["O", "4g", 0.2007, 0.3754, 0.6066], ["O", "4g", 0.2121, 0.1268, 0.1416], ["O", "4g", 0.2627, 0.12, 0.866], ["O", "4g", 0.297, 0.3752, 0.3792]], "relaxed_in": "r²SCAN+U (U = 1 eV on V and 3 eV on W)", "starting_structure": "a calculated one from the Materials Project"}, "values": {"has_imaginary_modes": false, "highest_frequency_cm-1": 842, "optical_frequencies_at_gamma_cm-1": [111, 117, 120, 120, 146, 151, 169, 179, 211, 217, 219, 225, 235, 239, 257, 266, 267, 288, 290, 290, 291, 301, 312, 318, 324, 329, 341, 351, 359, 365, 371, 376, 377, 386, 399, 406, 408, 430, 447, 452, 463, 467, 484, 484, 487, 495, 501, 508, 519, 520, 526, 541, 547, 556, 587, 595, 600, 602, 615, 644, 650, 669, 669, 702, 747, 793, 804, 834, 838], "highest_longitudinal_frequency_at_gamma_cm-1": 842, "frequencies_at_zone_boundary_cm-1": {"q = (0, 0, 1/2)": [66, 66, 75, 75, 111, 111, 127, 127, 154, 154, 193, 193, 223, 223, 227, 227, 256, 256, 262, 262, 295, 295, 298, 298, 315, 315, 322, 322, 339, 339, 341, 341, 368, 368, 380, 380, 396, 396, 417, 417, 433, 433, 466, 466, 476, 476, 489, 489, 496, 496, 515, 515, 538, 538, 551, 551, 560, 560, 609, 609, 624, 624, 660, 660, 676, 676, 768, 768, 803, 803, 836, 836], "q = (0, 1/2, 0)": [84, 91, 98, 101, 112, 116, 120, 139, 154, 156, 160, 196, 203, 250, 257, 265, 266, 267, 268, 280, 280, 292, 305, 308, 324, 326, 329, 334, 352, 353, 357, 363, 366, 377, 384, 385, 400, 411, 412, 424, 427, 444, 447, 455, 461, 470, 474, 478, 493, 496, 507, 513, 530, 551, 554, 556, 583, 595, 612, 619, 626, 629, 637, 661, 683, 696, 709, 748, 772, 822, 832, 837], "q = (1/2, 0, 1/2)": [91, 91, 116, 116, 129, 129, 140, 140, 146, 146, 174, 174, 212, 212, 226, 226, 259, 259, 279, 279, 286, 286, 293, 293, 302, 302, 324, 324, 334, 334, 346, 346, 371, 371, 378, 378, 392, 392, 419, 419, 433, 433, 459, 459, 477, 477, 485, 485, 496, 496, 515, 515, 534, 534, 544, 544, 560, 560, 604, 604, 620, 620, 653, 653, 714, 714, 739, 739, 802, 802, 815, 815], "q = (0, 1/2, 1/2)": [94, 94, 100, 100, 114, 114, 135, 135, 146, 146, 172, 172, 234, 234, 256, 256, 265, 265, 284, 284, 292, 292, 302, 302, 313, 313, 329, 329, 357, 357, 368, 368, 373, 373, 384, 384, 394, 394, 416, 416, 443, 443, 464, 464, 465, 465, 473, 473, 487, 487, 511, 511, 540, 540, 568, 568, 575, 575, 601, 601, 628, 628, 666, 666, 681, 681, 724, 724, 804, 804, 835, 835], "q = (1/2, 0, 0)": [96, 107, 113, 114, 121, 125, 132, 139, 142, 154, 166, 166, 219, 226, 229, 237, 247, 259, 270, 276, 279, 286, 293, 295, 303, 304, 310, 315, 327, 345, 357, 364, 372, 375, 377, 384, 391, 400, 407, 409, 428, 444, 457, 466, 474, 476, 486, 488, 494, 502, 511, 518, 525, 538, 541, 546, 565, 574, 579, 614, 622, 634, 639, 651, 676, 734, 739, 750, 796, 806, 811, 821], "q = (1/2, 1/2, 0)": [109, 115, 120, 124, 128, 130, 136, 145, 151, 156, 169, 184, 230, 234, 237, 241, 263, 264, 272, 280, 282, 288, 288, 300, 304, 337, 339, 343, 345, 358, 358, 361, 367, 368, 380, 387, 397, 418, 425, 428, 434, 437, 438, 457, 459, 466, 480, 497, 498, 508, 509, 516, 522, 526, 526, 571, 572, 590, 593, 608, 610, 616, 644, 675, 713, 713, 717, 740, 795, 798, 807, 824], "q = (1/2, 1/2, 1/2)": [111, 111, 118, 118, 132, 132, 136, 136, 153, 153, 183, 183, 233, 233, 246, 246, 256, 256, 282, 282, 284, 284, 295, 295, 319, 319, 337, 337, 345, 345, 362, 362, 368, 368, 385, 385, 412, 412, 419, 419, 440, 440, 445, 445, 468, 468, 499, 499, 504, 504, 510, 510, 526, 526, 539, 539, 559, 559, 607, 607, 626, 626, 657, 657, 709, 709, 735, 735, 793, 793, 819, 819]}, "dispersion_cm-1": {"(ζ, 0, 0)": {"ζ = 0": [0, 0, 0, 111, 117, 120, 120, 146, 151, 169, 179, 211, 217, 219, 234, 235, 239, 257, 266, 267, 288, 290, 290, 291, 302, 312, 318, 329, 331, 341, 351, 359, 365, 371, 377, 386, 396, 399, 406, 414, 430, 452, 458, 463, 479, 484, 485, 495, 501, 508, 519, 520, 526, 539, 547, 556, 587, 595, 600, 601, 602, 616, 650, 669, 669, 702, 736, 747, 793, 803, 834, 838], "ζ = 1/4*": [58, 61, 101, 103, 116, 132, 136, 146, 155, 156, 177, 185, 213, 221, 223, 230, 243, 257, 262, 277, 281, 283, 291, 298, 304, 313, 319, 319, 338, 344, 345, 360, 373, 373, 377, 381, 396, 402, 411, 417, 423, 452, 455, 462, 474, 477, 485, 492, 499, 503, 513, 520, 535, 540, 544, 545, 556, 570, 597, 612, 625, 627, 639, 658, 677, 726, 736, 746, 791, 799, 827, 833], "ζ = 1/2": [96, 107, 113, 114, 121, 125, 132, 139, 142, 154, 166, 166, 219, 226, 229, 237, 247, 259, 270, 276, 279, 286, 293, 295, 303, 304, 310, 315, 327, 345, 357, 364, 372, 375, 377, 384, 391, 400, 407, 409, 428, 444, 457, 466, 474, 476, 486, 488, 494, 502, 511, 518, 525, 538, 541, 546, 565, 574, 579, 614, 622, 634, 639, 651, 676, 734, 739, 750, 796, 806, 811, 821]}, "(0, ζ, 0)": {"ζ = 0": [0, 0, 0, 111, 117, 120, 120, 146, 151, 169, 179, 211, 217, 219, 225, 235, 239, 257, 266, 268, 288, 290, 291, 298, 301, 318, 320, 324, 329, 341, 359, 365, 371, 376, 377, 380, 399, 405, 408, 430, 432, 447, 452, 463, 467, 485, 487, 493, 495, 501, 508, 520, 526, 541, 543, 547, 577, 595, 600, 602, 615, 644, 650, 668, 669, 702, 706, 778, 793, 803, 838, 842], "ζ = 1/4*": [50, 58, 101, 109, 111, 114, 118, 143, 146, 163, 166, 205, 206, 241, 241, 242, 254, 269, 277, 279, 281, 288, 291, 301, 305, 322, 327, 333, 342, 349, 356, 364, 367, 374, 379, 383, 399, 405, 421, 424, 427, 438, 453, 459, 463, 482, 482, 484, 492, 497, 507, 520, 528, 537, 557, 560, 568, 595, 608, 610, 618, 637, 647, 658, 679, 702, 707, 766, 776, 816, 832, 842], "ζ = 1/2": [84, 91, 98, 101, 112, 116, 120, 139, 154, 156, 160, 196, 203, 250, 257, 265, 266, 267, 268, 280, 280, 292, 305, 308, 324, 326, 329, 334, 352, 353, 357, 363, 366, 377, 384, 385, 400, 411, 412, 424, 427, 444, 447, 455, 461, 470, 474, 478, 493, 496, 507, 513, 530, 551, 554, 556, 583, 595, 612, 619, 626, 629, 637, 661, 683, 696, 709, 748, 772, 822, 832, 837]}, "(0, 0, ζ)": {"ζ = 0": [0, 0, 0, 111, 117, 120, 121, 146, 151, 169, 179, 211, 217, 219, 227, 235, 246, 258, 266, 267, 288, 290, 291, 299, 312, 317, 318, 325, 329, 341, 351, 359, 365, 371, 376, 377, 386, 399, 406, 430, 430, 447, 452, 463, 475, 484, 485, 495, 501, 508, 509, 519, 526, 527, 547, 556, 562, 587, 595, 600, 602, 643, 650, 669, 669, 702, 747, 776, 803, 804, 834, 838], "ζ = 1/4*": [36, 38, 59, 99, 99, 124, 127, 148, 149, 158, 182, 205, 220, 220, 226, 233, 250, 258, 260, 269, 289, 293, 294, 303, 309, 313, 324, 328, 332, 333, 349, 352, 364, 374, 377, 378, 392, 398, 406, 428, 431, 441, 457, 467, 475, 479, 488, 493, 499, 499, 512, 518, 528, 539, 545, 555, 561, 571, 604, 605, 611, 635, 656, 666, 669, 691, 756, 774, 803, 804, 834, 837], "ζ = 1/2": [66, 66, 75, 75, 111, 111, 127, 127, 154, 154, 193, 193, 223, 223, 227, 227, 256, 256, 262, 262, 295, 295, 298, 298, 315, 315, 322, 322, 339, 339, 341, 341, 368, 368, 380, 380, 396, 396, 417, 417, 433, 433, 466, 466, 476, 476, 489, 489, 496, 496, 515, 515, 538, 538, 551, 551, 560, 560, 609, 609, 624, 624, 660, 660, 676, 676, 768, 768, 803, 803, 836, 836]}}, "density_of_states": {"bin_width_cm-1": 50, "percent_of_modes": [0, 3, 9, 4, 6, 10, 9, 10, 7, 9, 8, 5, 6, 3, 3, 2, 4]}, "mean_frequency_cm-1": 409, "mean_frequency_by_element_cm-1": {"Al": 387, "V": 302, "W": 183, "O": 482}, "debye_temperature_of_the_mean_frequency_K": 785, "widest_gap_cm-1": 0, "zero_point_energy_meV_per_atom": 76.1, "vibrational_free_energy_meV_per_atom": {"50 K": 76, "100 K": 75, "200 K": 69, "298 K": 56, "600 K": -18, "1000 K": -170}, "vibrational_entropy_J_per_K_mol_atoms": {"50 K": 0.7, "100 K": 3.0, "200 K": 9.5, "298 K": 15.7, "600 K": 30.2, "1000 K": 42.2}, "isochoric_heat_capacity_J_per_K_mol_atoms": {"50 K": 1.7, "100 K": 5.7, "200 K": 13.3, "298 K": 17.9, "600 K": 22.7, "1000 K": 24.1}, "isochoric_specific_heat_at_298_K_J_per_g_K": 0.374, "mean_on_site_force_constant_N_per_m": {"Al": 260, "V": 309, "W": 545, "O": 248}, "rms_displacement_along_one_axis_at_298_K_Å": {"Al": 0.061, "V": 0.056, "W": 0.051, "O": 0.068}, "rms_displacement_along_one_axis_at_0_K_Å": {"Al": 0.043, "V": 0.036, "W": 0.026, "O": 0.051}, "rms_displacement_by_axis_at_298_K_Å": {"Al": {"a": 0.058, "b": 0.064, "c": 0.062}, "V": {"a": 0.054, "b": 0.056, "c": 0.057}, "W": {"a": 0.05, "b": 0.052, "c": 0.051}, "O": {"a": 0.066, "b": 0.069, "c": 0.069}}}, "ground_state": {"method": "r²SCAN+U", "program": "dft", "energy_above_hull_meV_per_atom": 38, "magnetic_order": "antiferromagnetic"}, "notes_on_the_results": {"notes": ["The zone's boundary is listed only where a wave doubles the cell. The softest mode there has 69% of its kinetic energy on W and 19% on O.", "The spectrum has no gap wider than 6 cm⁻¹.", "The forces are those of its calculated antiferromagnetic order at 0 K.", "The remaining notes are on the crystal's structure and ground state.", "A U works against bonds between atoms of Mo or W, and favours moments in their place. In this crystal, atoms of Mo or W have moments, and their polyhedra share edges or faces. Not all such neighbours really bond. But if these do, their moments, their couplings and the gap may be false, and a form with shorter bonds may be more stable. An oxide may also seem much more stable than it is: of 36 with such moments, the U lowered the energy above the hull in 28, and by over 100 meV per atom in 11."]}, "run_times": {"this_property": ["r²SCAN+U single point, 166 runs (spin-polarised): from 28 s (48 atoms, 48 k-points) to 4.0 min (96 atoms, 24 k-points) on 16 vCPUs, summing to 5.0 h.", "PBEsol+U single point, 3 runs (48 atoms, spin-polarised): from 8 s (24 k-points) to 50 s (84 k-points) on 16 vCPUs, summing to 76 s.", "PBEsol+U search for the lowest filling of the orbitals (48 atoms, 6 k-points, spin-polarised, light settings): 3.8 min on 4 vCPUs (Intel Xeon).", "PBEsol+U relaxation (48 atoms, 24 k-points, spin-polarised, 7 steps): 17 s on 16 vCPUs (AMD EPYC).", "PBEsol+U single point with band energies, 2 runs (48 atoms, 84 k-points, spin-polarised): 56 s (bands at 35 k-points) and 97 s (bands at 75 k-points) on 16 vCPUs (Intel Xeon).", "PBEsol+U DFPT permittivity and Born charges with their ground state (48 atoms, 36 k-points, further k-points of its own for the field's response, spin-polarised): 3.7 min on 16 vCPUs (Intel Xeon).", "phonopy, phonon spectrum and thermal properties from given force constants (24 atoms): 7 s on 4 vCPUs (AMD EPYC).", "phonopy, phonon density of states from given force constants (24 atoms): 4 s on 4 vCPUs (AMD EPYC).", "phonopy, phonon dispersion from given force constants (24 atoms): 2 s on 4 vCPUs (AMD EPYC).", "Together these used 82 vCPU-hours."]}}